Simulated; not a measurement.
{"formula": "CaLaAgSn", "space_group": "F-43m", "property": "relaxed structure and formation energy", "method": {"name": "r²SCAN", "program": "dft", "known_error": "On alloys and other crystals with few anions or none in our tests, it missed measured formation enthalpies by 0.05 eV per atom and volumes by 1.5% on average. Its competing phases and elements may have used any of our builds. Put on one zero, their energies agreed within 0.13 meV per atom in nine of ten, but about one magnetic run in fifty ended in another state."}, "notes": ["A learned potential took the relaxation's first steps, and DFT finished it. No distortion of lower symmetry was looked for, except any that an order of spins or orbitals brings, so the crystal may be unstable against one.", "The values with spin–orbit coupling rest on a further run, with no atom moved. All the others leave it out.", "The hull is built from a list of measured and predicted phases of these elements, in the same method. Most of those were relaxed by a learned potential and then loosely by DFT, which in a few left the potential's cell as it was.", "In our tests the cohesive energies of 22 transition metals missed by 0.4 eV per atom on average, and a compound carries its elements' errors in proportion.", "The states at the Fermi level are averaged over about 0.1 eV.", "Our list of phases has no other structure of this formula, so none was compared.", "r²SCAN puts grey tin, the reference for Sn, about 0.1 eV per atom too far below white tin, the metal (against the real difference in Mehl et al., arXiv:2010.07168). So a metal's formation energy can be about 0.1 eV too high for each Sn atom, as our fit to measured intermetallics also finds, with a wide scatter. That changes its energy above the hull only where elemental Sn is a competing phase."], "structure": {"cell": {"a": 7.671}, "sites": [["Ca", "4a", 0, 0, 0], ["La", "4b", 0.5, 0.5, 0.5], ["Ag", "4c", 0.25, 0.25, 0.25], ["Sn", "4d", 0.75, 0.75, 0.75]], "relaxed_in": "r²SCAN", "before_relaxation": {"source": "a calculated one from the Alexandria database", "space_group": "F-43m", "cell": {"a": 7.684}, "sites": [["Ca", "4a", 0, 0, 0], ["La", "4b", 0.5, 0.5, 0.5], ["Ag", "4c", 0.25, 0.25, 0.25], ["Sn", "4d", 0.75, 0.75, 0.75]]}}, "values": {"formation_energy_eV_per_atom": -0.628, "energy_above_hull_meV_per_atom": 28, "cohesive_energy_eV_per_atom": 3.66, "band_gap_eV": 0.0, "states_at_fermi_level_per_eV_per_atom": 0.33, "unenhanced_sommerfeld_coefficient_mJ_per_K2_per_mol_of_atoms": 0.77, "density_g_per_cm3": 5.97, "volume_Å3_per_atom": 28.21, "magnetic_order": "none", "formation_energy_with_spin_orbit_eV_per_atom": -0.63, "band_gap_with_spin_orbit_eV": 0.0, "states_at_fermi_level_with_spin_orbit_per_eV_per_atom": 0.31, "dimensions_of_bonding": 3, "is_polar": false, "nearest_neighbours_Å": {"Ca–Ag": 3.32, "La–Ag": 3.32, "La–Sn": 3.32}, "neighbours": {"Ca": "4 Ag at 3.32 Å, 4 Sn at 3.32 Å and 6 La at 3.84 Å", "La": "4 Ag at 3.32 Å, 4 Sn at 3.32 Å and 6 Ca at 3.84 Å", "Ag": "4 Ca at 3.32 Å and 4 La at 3.32 Å", "Sn": "4 La at 3.32 Å and 4 Ca at 3.32 Å"}, "shortest_distances_of_other_pairs_Å": {"Ag–Sn": 3.84}, "lowest_mixture_of_other_formulas": [{"formula": "La4Sn3", "space_group": "I-43d", "share_of_atoms": 0.438, "formation_energy_eV_per_atom": -0.931, "structure_is_by_analogy": true}, {"formula": "CaAg2", "space_group": "Imma", "share_of_atoms": 0.375, "formation_energy_eV_per_atom": -0.28, "structure_is_from": "the Materials Project"}, {"formula": "Ca2Sn", "space_group": "Pnma", "share_of_atoms": 0.188, "formation_energy_eV_per_atom": -0.766, "structure_is_from": "the Materials Project"}], "energy_above_that_mixture_meV_per_atom": 28}, "notes_on_the_results": {"notes": ["The formation energy is relative to fcc Ca, double hcp La, fcc Ag and grey Sn.", "No lower state came from starting with parallel spins."]}, "run_times": {"relaxation_and_ground_state": ["The learned potential PET-MAD, first guess at the structure, which DFT may not use (4 atoms): 11 s on 4 vCPUs (AMD EPYC).", "r²SCAN single point, 4 runs (4 atoms): from 5 s (7×7×7 k-mesh, light settings) to 9 s (7×7×7 k-mesh, spin-polarised, light settings) on 4 vCPUs (AMD EPYC), summing to 27 s.", "r²SCAN relaxation, 2 runs (4 atoms, 4 steps): 8 s (7×7×7 k-mesh) and 19 s (12×12×12 k-mesh) on 4 vCPUs (AMD EPYC).", "r²SCAN single point with band energies (4 atoms, 432 k-points, bands at 72 k-points): 13 s on 4 vCPUs (AMD EPYC).", "r²SCAN single point with density of states (4 atoms, 11×11×11 k-mesh): 15 s on 4 vCPUs (AMD EPYC).", "r²SCAN+SOC single point with density of states (4 atoms, 11×11×11 k-mesh): 10 s on 16 vCPUs (AMD EPYC).", "Together these used 8.9 vCPU-minutes."]}}